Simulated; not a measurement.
{"formula": "BiZnIn2O6", "space_group": "R3", "property": "magnetic ground state among collinear orders", "method": {"name": "r²SCAN", "program": "dft", "known_error": "On insulators without a U in our tests, it told rightly whether a magnet has a net moment or is an antiferromagnet in 124 of 135, missed measured ordered moments by 0.4 μB on average, and gave an order to 9 of 22 that really have none. Its competing phases and elements may have used any of our builds. Put on one zero, their energies agreed within 0.13 meV per atom in nine of ten, but about one magnetic run in fifty ended in another state."}, "notes": ["The moments are spins alone, and a site's is that within a sphere whose radius is about 0.4 of its atom's shortest bond.", "A label such as O1 counts that element's sites, in the structure's order.", "The values with spin–orbit coupling rest on a further run, with no atom moved and the spins started along c. All the others leave it out.", "The gap of an oxide of Zn, Cd, In or tetravalent Sn in r²SCAN is often half the real one."], "caution": "Some of these results are doubtful; see the notes after them.", "values": {"magnetic_order": "antiferromagnetic", "kind_of_order_is_decided_in_this_method": true, "net_moment_μB_per_formula_unit": 0.0, "site_moments_μB": {"Bi": [0.09, -0.09], "O1": [0.07, -0.07], "O2": [0.14, -0.14]}, "with_spin_orbit": {"sizes_of_spin_moments_μB": {"O": 0.11}}, "without_it_on_the_same_k_points": {"sizes_of_spin_moments_μB": {"O": 0.11}}, "list_of_orders": [{"order": "the ground state's order (spins opposed in 2/3 of the O2–O2 pairs at 2.76 Å)", "energy_meV_per_magnetic_atom": -3.0}, {"order": "parallel spins", "energy_meV_per_magnetic_atom": 0}, {"order": "no moments", "energy_meV_per_magnetic_atom": 9.1}]}, "structure": {"cell": {"a": 5.526, "c": 14.569}, "sites": [["Bi", "3a", 0, 0, 0], ["Zn", "3a", 0, 0, 0.4994], ["In", "3a", 0, 0, 0.2144], ["In", "3a", 0, 0, 0.7182], ["O", "9b", 0.0053, 0.7015, 0.111], ["O", "9b", 0.0515, 0.3722, 0.2759]], "relaxed_in": "r²SCAN", "starting_structure": "a calculated one from the Alexandria database"}, "ground_state": {"method": "r²SCAN", "program": "dft", "energy_above_hull_meV_per_atom": 97}, "notes_on_the_results": {"notes": ["By their coarse meshes of k-points, the list's energies can be several meV off.", "Spins are parallel out to 2.19 Å, and opposed in 2/3 of the O2–O2 pairs at 2.76 Å and in 2/3 at 3.34 Å. The spins form (012) layers 1.1 to 1.8 Å apart, three up and three down.", "This is the lowest state found from seven collinear starts. The list's distances and energies, per magnetic atom, are from rougher runs with fewer k-points, on the structure relaxed from parallel spins. With the full k-points, and relaxed only where that promised a gain, this state lies 3.1 meV per magnetic atom below parallel spins. Relaxing this order promised next to no gain, so its structure is the one to which the parallel start relaxed. The atoms that count as magnetic here are all of the Bi and half of the O.", "By the formula's charges, its Bi has a partly filled s shell, so in the real crystal those ions may split into two valences, and have no moments. In our tests the lowest forms of BaBiO₃, SrBiO₃ and BiO₂ had two Bi sites and no moments."]}}